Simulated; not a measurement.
{"series": "Ions by the loss of NH2 from GeHₙ(NH2)2, in the gas", "what_changes": "the number of H ligands, n", "about": "These values are gathered from the members' own records, and the series may have further members that aren't given here. A pair of members is compared in the methods that have both. The methods disagree on it if two put it in opposite orders, each by more than any stated margin, and it's otherwise too close to tell if one is within that margin. Signs are counted likewise. A percentage is null where the mean size is within the margin. Agreement between methods doesn't show that they're right.", "quantities": [{"quantity": "the threshold at 0 K of dissociative attachment, with the electron on what is lost, in eV", "methods_and_checks": ["A threshold is the least energy that an electron has to bring for the parts at rest, with no barrier or resonance calculated, and a negative one means that the step gives out energy. Single points in PySCF, in a triple-zeta basis with diffuse functions (quadruple zeta for CCSD(T)), on ωB97X-D3(BJ) structures, with a shared spin–orbit shift and, unless the value is vertical, zero-point energy. A member may never have been made. Each ion has the lowest form that any start reached. Other isomers weren't searched for, and may lie lower. Thresholds of attachment aren't checked against measurements."], "members": [{"member": "e⁻ + Ge(NH2)2 → Ge(NH2) + NH2⁻", "ωB97M-V": 2.93, "PBE0-D3(BJ)": 2.96, "r²SCAN-D4": 2.91, "B2GP-PLYP-D3(BJ)": 2.94, "CCSD(T)": 2.89}, {"member": "e⁻ + GeH(NH2)2 → GeH(NH2) + NH2⁻", "ωB97M-V": 1.12, "PBE0-D3(BJ)": 1.35, "r²SCAN-D4": 1.36, "B2GP-PLYP-D3(BJ)": 1.2, "CCSD(T)": 1.1}, {"member": "e⁻ + GeH2(NH2)2 → GeH2(NH2) + NH2⁻", "ωB97M-V": 2.9, "PBE0-D3(BJ)": 2.91, "r²SCAN-D4": 2.79, "B2GP-PLYP-D3(BJ)": 2.94, "CCSD(T)": 2.92}], "agreement": {"margin": 0.05, "all methods": {"on_each_member's_sign": {"agree": 3, "disagree": 0}, "on_each_pair's_order": {"agree": 2, "disagree": 0, "too_close_to_tell": 1}}, "PBE0-D3(BJ) against ωB97M-V": {"on_each_member's_sign": {"agree": 3, "disagree": 0}, "on_each_pair's_order": {"agree": 2, "disagree": 0, "too_close_to_tell": 1}, "mean_difference": 0.09, "mean_absolute_difference_as_percent_of_the_mean_size": 3.9, "mean_absolute_difference_in_changes_between_members_as_percent_of_their_mean_size": 12.2}, "r²SCAN-D4 against ωB97M-V": {"on_each_member's_sign": {"agree": 3, "disagree": 0}, "on_each_pair's_order": {"agree": 2, "disagree": 0, "too_close_to_tell": 1}, "mean_difference": 0.0367, "mean_absolute_difference_as_percent_of_the_mean_size": 5.3, "mean_absolute_difference_in_changes_between_members_as_percent_of_their_mean_size": 19.3}, "B2GP-PLYP-D3(BJ) against ωB97M-V": {"on_each_member's_sign": {"agree": 3, "disagree": 0}, "on_each_pair's_order": {"agree": 2, "disagree": 0, "too_close_to_tell": 1}, "mean_difference": 0.0433, "mean_absolute_difference_as_percent_of_the_mean_size": 1.9, "mean_absolute_difference_in_changes_between_members_as_percent_of_their_mean_size": 3.9}, "CCSD(T) against ωB97M-V": {"on_each_member's_sign": {"agree": 3, "disagree": 0}, "on_each_pair's_order": {"agree": 2, "disagree": 0, "too_close_to_tell": 1}, "mean_difference": -0.0133, "mean_absolute_difference_as_percent_of_the_mean_size": 1.2, "mean_absolute_difference_in_changes_between_members_as_percent_of_their_mean_size": 3.3}}}, {"quantity": "the threshold at 0 K of dissociative ionisation, in eV", "methods_and_checks": ["A threshold is the least energy that an electron has to bring for the parts at rest, with no barrier or resonance calculated, and a negative one means that the step gives out energy. Single points in PySCF, in a triple-zeta basis with diffuse functions (quadruple zeta for CCSD(T)), on ωB97X-D3(BJ) structures, with a shared spin–orbit shift and, unless the value is vertical, zero-point energy. A member may never have been made. Each ion has the lowest form that any start reached. Other isomers weren't searched for, and may lie lower. The check that follows covers only the members that are marked as within it. On 16 measured thresholds of dissociative ionisation (of halomethanes, three hydrides and three carbonyls), ωB97M-V is off by a mean of 0.25 eV (2.1%), which passes the limit of 3% that was set beforehand, as do its trends."], "members": [{"member": "e⁻ + Ge(NH2)2 → Ge(NH2)⁺ + NH2 + 2 e⁻", "ωB97M-V": 10.36, "PBE0-D3(BJ)": 10.39, "r²SCAN-D4": 10.42, "B2GP-PLYP-D3(BJ)": 10.39, "CCSD(T)": 10.45}, {"member": "e⁻ + GeH(NH2)2 → GeH(NH2)⁺ + NH2 + 2 e⁻", "ωB97M-V": 10.5, "PBE0-D3(BJ)": 10.52, "r²SCAN-D4": 10.5, "B2GP-PLYP-D3(BJ)": 10.5, "CCSD(T)": 10.58}, {"member": "e⁻ + GeH2(NH2)2 → GeH2(NH2)⁺ + NH2 + 2 e⁻", "ωB97M-V": 10.38, "PBE0-D3(BJ)": 10.34, "r²SCAN-D4": 10.29, "B2GP-PLYP-D3(BJ)": 10.36, "CCSD(T)": 10.45}], "agreement": {"margin": 0.05, "all methods": {"on_each_member's_sign": {"agree": 3, "disagree": 0}, "on_each_pair's_order": {"agree": 2, "disagree": 0, "too_close_to_tell": 1}}, "PBE0-D3(BJ) against ωB97M-V": {"on_each_member's_sign": {"agree": 3, "disagree": 0}, "on_each_pair's_order": {"agree": 2, "disagree": 0, "too_close_to_tell": 1}, "mean_difference": 0.00333, "mean_absolute_difference_as_percent_of_the_mean_size": 0.3, "mean_absolute_difference_in_changes_between_members_as_percent_of_their_mean_size": 50.0}, "r²SCAN-D4 against ωB97M-V": {"on_each_member's_sign": {"agree": 3, "disagree": 0}, "on_each_pair's_order": {"agree": 2, "disagree": 0, "too_close_to_tell": 1}, "mean_difference": -0.01, "mean_absolute_difference_as_percent_of_the_mean_size": 0.5, "mean_absolute_difference_in_changes_between_members_as_percent_of_their_mean_size": 107.1}, "B2GP-PLYP-D3(BJ) against ωB97M-V": {"on_each_member's_sign": {"agree": 3, "disagree": 0}, "on_each_pair's_order": {"agree": 2, "disagree": 0, "too_close_to_tell": 1}, "mean_difference": 0.00333, "mean_absolute_difference_as_percent_of_the_mean_size": 0.2, "mean_absolute_difference_in_changes_between_members_as_percent_of_their_mean_size": 35.7}, "CCSD(T) against ωB97M-V": {"on_each_member's_sign": {"agree": 3, "disagree": 0}, "on_each_pair's_order": {"agree": 2, "disagree": 0, "too_close_to_tell": 1}, "mean_difference": 0.08, "mean_absolute_difference_as_percent_of_the_mean_size": 0.8, "mean_absolute_difference_in_changes_between_members_as_percent_of_their_mean_size": 14.3}}}, {"quantity": "the threshold at 0 K of dissociative attachment, with the electron on what remains, in eV", "methods_and_checks": ["A threshold is the least energy that an electron has to bring for the parts at rest, with no barrier or resonance calculated, and a negative one means that the step gives out energy. Single points in PySCF, in a triple-zeta basis with diffuse functions (quadruple zeta for CCSD(T)), on ωB97X-D3(BJ) structures, with a shared spin–orbit shift and, unless the value is vertical, zero-point energy. A member may never have been made. Each ion has the lowest form that any start reached. Other isomers weren't searched for, and may lie lower. Thresholds of attachment aren't checked against measurements."], "members": [{"member": "e⁻ + Ge(NH2)2 → Ge(NH2)⁻ + NH2", "ωB97M-V": 3.44, "PBE0-D3(BJ)": 3.22, "r²SCAN-D4": 3.1, "B2GP-PLYP-D3(BJ)": 3.43, "CCSD(T)": 3.38}, {"member": "e⁻ + GeH(NH2)2 → GeH(NH2)⁻ + NH2", "ωB97M-V": 1.69, "PBE0-D3(BJ)": 1.67, "r²SCAN-D4": 1.59, "B2GP-PLYP-D3(BJ)": 1.75, "CCSD(T)": 1.68}, {"member": "e⁻ + GeH2(NH2)2 → GeH2(NH2)⁻ + NH2", "ωB97M-V": 2.16, "PBE0-D3(BJ)": 2.15, "r²SCAN-D4": 2.03, "B2GP-PLYP-D3(BJ)": 2.27, "CCSD(T)": 2.24}], "agreement": {"margin": 0.05, "all methods": {"on_each_member's_sign": {"agree": 3, "disagree": 0}, "on_each_pair's_order": {"agree": 3, "disagree": 0}}, "PBE0-D3(BJ) against ωB97M-V": {"on_each_member's_sign": {"agree": 3, "disagree": 0}, "on_each_pair's_order": {"agree": 3, "disagree": 0}, "mean_difference": -0.0833, "mean_absolute_difference_as_percent_of_the_mean_size": 3.4, "mean_absolute_difference_in_changes_between_members_as_percent_of_their_mean_size": 12.0}, "r²SCAN-D4 against ωB97M-V": {"on_each_member's_sign": {"agree": 3, "disagree": 0}, "on_each_pair's_order": {"agree": 3, "disagree": 0}, "mean_difference": -0.19, "mean_absolute_difference_as_percent_of_the_mean_size": 7.8, "mean_absolute_difference_in_changes_between_members_as_percent_of_their_mean_size": 13.7}, "B2GP-PLYP-D3(BJ) against ωB97M-V": {"on_each_member's_sign": {"agree": 3, "disagree": 0}, "on_each_pair's_order": {"agree": 3, "disagree": 0}, "mean_difference": 0.0533, "mean_absolute_difference_as_percent_of_the_mean_size": 2.5, "mean_absolute_difference_in_changes_between_members_as_percent_of_their_mean_size": 6.9}, "CCSD(T) against ωB97M-V": {"on_each_member's_sign": {"agree": 3, "disagree": 0}, "on_each_pair's_order": {"agree": 3, "disagree": 0}, "mean_difference": 0.00333, "mean_absolute_difference_as_percent_of_the_mean_size": 2.1, "mean_absolute_difference_in_changes_between_members_as_percent_of_their_mean_size": 8.0}}}]}